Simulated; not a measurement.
{"reaction": "Si(NHMe)(NMe2)3 → SiH(NMe2)3 + HN=CH2", "what": "β-Hydride elimination from NHMe in tris(dimethylamino)(methylamino)silane, in the gas", "ligands": {"NHMe": "methylamido", "NMe2": "dimethylamido"}, "about": "Each species is calculated as one uncharged molecule in vacuum, in its lowest form found, whatever its form in a real solid, liquid or vapour. Molecules are chosen to fill series, and some have never been made.", "series": ["β-Hydride elimination from NHMe in M(NHMe)(NMe2)3, in the gas", "β-Hydride elimination from X in Si(NMe2)3X, in the gas", "β-Hydride elimination from NHMe in Si(NHMe)Z3, in the gas"], "method": {"program": "The DFT code, in Gaussian basis sets, with all electrons and scalar relativity (X2C).", "structures": "Shapes, conformers and spins were searched with the learned potential OrbMol-v2. The lowest few of each spin were then relaxed in PBE0-D3(BJ), which also gave the harmonic vibrations. That used x2c-TZVPPall on C and H, and the energies' basis on other atoms.", "energies": "Single points on those structures, each with a search for lower electronic states, in x2c-TZVPPall (quadruple zeta from K on) with added diffuse functions, and with no counterpoise correction. Open shells are unrestricted, and so is a singlet where that lowers it. Each species has the spin that is lowest in ωB97M-V, which is the main method. ωB97M(2) is a double hybrid.", "CCSD(T)": "On restricted Hartree–Fock orbitals, in x2c-TZVPPall, plus MP2's change on going to x2c-QZVPPall with added diffuse functions. Hf to Hg instead have cc-pwCVTZ-PP and cc-pwCVQZ-PP, with core potentials. The valence is correlated, with any shells just under it, and the rest is frozen. It isn't extrapolated to a complete basis.", "thermal_terms": "An ideal gas at 1 bar, of rigid rotors with PBE0-D3(BJ)'s unscaled harmonic vibrations. The entropy of modes under about 100 cm⁻¹ is damped by Grimme's formula. Only one conformer counts, so entropies and free energies of floppy molecules are rough. All the methods share these terms, and the spin–orbit shift.", "charges_and_bond_orders": "Intrinsic charges and spin populations come from the DFT code's own form of intrinsic atomic orbitals, and bond orders are Wiberg–Mayer indices in similar orbitals.", "spin_orbit_coupling": "Only degenerate radicals' first-order lowering is counted, from their PBE0 orbitals, or for a free atom from the DFT code's built-in PBE atom."}, "check_against_measurements": "This kind of step is unchecked, as the check had no such case. On 16 measured enthalpies of reductive elimination (of H2, CH4, SiH4 or a halogen, mostly from groups 13 and 14), ωB97M-V is off by a mean of 11 kJ/mol (3.7%), and passes the marks that were set beforehand.", "check_of_the_search": "Of 139 random reactions that were searched again, with 2.5 times the effort and other random starts, 0 of 263 species and 2 of 32 saddles came out over 4 kJ/mol lower. The largest fall in a barrier was 41 kJ/mol (13%). The reaction enthalpies moved by a mean of 0.1 kJ/mol (0.04%). That leaves out 1 whose repeat hadn't ended.", "products_less_reactants": {"enthalpy_at_298_K_kJ_per_mol": {"ωB97M-V": 178.3, "PBE0-D3(BJ)": 186.2, "r²SCAN-D4": 181.2, "ωB97M(2)": 175.2, "CCSD(T)": 171.4}, "agreement": "The 5 values agree on its sign. They span 15 kJ/mol, or 8% of ωB97M-V's.", "its_parts_kJ_per_mol": {"ωB97M-V electronic energy": 193.1, "spin–orbit shift": 0.0, "PBE0-D3(BJ) zero-point energy": -16.6, "heating to 298 K": 1.8}, "PBE0-D3(BJ)_entropy_at_298_K_J_per_mol_K": 166, "ωB97M-V_Gibbs_energy_at_1_bar_kJ_per_mol": {"298 K": 129, "500 K": 95, "700 K": 62}, "D3(BJ)_dispersion's_part_of_PBE0's_value_kJ_per_mol": 16.6}, "barrier": {"path": "One step, in the reactant's spin, in which a hydrogen moves from the ligand's β carbon to the centre, through a four-membered ring. No other mechanism was searched, and one may be faster.", "search": "It's the lowest found in 40 tries with the learned potential OrbMol-v2, refined in PBE0-D3(BJ). Only the potential's own saddle, which lies close by, was followed downhill to both sides.", "check_against_measurements": "This reaction counts as unchecked, as the check had too few cases like it. A check on 9 measured activation energies (of β-hydride elimination from alkyls of B, Al and Ga, and of the decay of SiH4, Si2H6 and GeH4) missed its marks, as only 5 gave a saddle in PBE0. With ωB97M-V added for such saddles, 9 of the same cases give one, and ωB97M-V is off by a mean of 10 kJ/mol (6.3%), and most on Si2H6, whose saddle lies under its products. Its changes between like molecules are 83% off, and too few are clear for a verdict.", "from_the_separate_reactants_to_the_saddle_without_tunnelling": {"enthalpy_at_298_K_kJ_per_mol": {"ωB97M-V": 330.7, "PBE0-D3(BJ)": 320.7, "r²SCAN-D4": 311.9, "ωB97M(2)": 332.0, "CCSD(T)": 331.7}, "agreement": "The 5 values agree on its sign. They span 20 kJ/mol, or 6% of ωB97M-V's.", "its_parts_kJ_per_mol": {"ωB97M-V electronic energy": 343.9, "spin–orbit shift": 0.0, "PBE0-D3(BJ) zero-point energy": -9.7, "heating to 298 K": -3.4}, "PBE0-D3(BJ)_entropy_at_298_K_J_per_mol_K": -25, "ωB97M-V_Gibbs_energy_at_1_bar_kJ_per_mol": {"298 K": 338, "500 K": 342, "700 K": 346}, "D3(BJ)_dispersion's_part_of_PBE0's_value_kJ_per_mol": -2.8}, "saddle_in_PBE0-D3(BJ)": {"imaginary_wavenumber_cm⁻¹": 543, "breaking": [{"bond": "C–H", "length_Å": 1.487, "order": 0.36}, {"bond": "Si–N", "length_Å": 2.204, "order": 0.28}], "forming": [{"bond": "Si–H", "length_Å": 1.63, "order": 0.39}], "moving_hydrogen's_intrinsic_charge_e": -0.11, "centre's_intrinsic_charge_e": 1.4, "atoms_Å": "Si 0.000 0.000 0.000; C -1.060 -0.597 1.985; N -1.767 -0.948 0.914; H 0.332 -0.280 1.571; H -1.227 0.406 2.378; H -0.728 -1.312 2.744; H -1.675 -1.943 0.744; C -0.357 2.684 -0.530; N -0.958 1.382 -0.343; C -2.379 1.444 -0.600; H -0.472 3.033 -1.565; H -0.842 3.425 0.117; H 0.703 2.669 -0.294; H -2.576 1.702 -1.649; H -2.851 0.498 -0.357; H -2.845 2.224 0.016; C 2.268 0.789 -1.414; N 1.660 0.548 -0.130; C 2.434 1.086 0.951; H 3.261 0.323 -1.477; H 2.403 1.863 -1.615; H 1.651 0.376 -2.211; H 1.970 0.855 1.912; H 2.545 2.181 0.891; H 3.449 0.664 0.961; C 1.158 -2.262 -1.120; N 0.042 -1.355 -1.049; C -1.102 -1.812 -1.793; H 1.488 -2.398 -2.159; H 0.896 -3.255 -0.730; H 1.996 -1.874 -0.544; H -1.913 -1.088 -1.744; H -0.836 -1.956 -2.847; H -1.487 -2.773 -1.422"}}, "rates": {"method": "Transition-state theory for this one path, with no tunnelling or recrossing. It's capped where the step or its reverse would outrun the collisions of hard spheres 5 Å across. It's the forward rate alone, in the high-pressure limit, so a small molecule at a reactor's pressure can be far slower, and a surface far faster. The rates aren't checked against measurements, and an error of 10 kJ/mol changes one 8-fold at 300 °C. The methods share their entropies, whose error can be tenfold too, and isn't in the spread.", "200 °C": {"log10_of_the_rate_per_s": {"ωB97M-V": -24.7, "PBE0-D3(BJ)": -23.6, "r²SCAN-D4": -22.6, "ωB97M(2)": -24.9, "CCSD(T)": -24.8}, "spread_across_methods_in_powers_of_ten": 2.2, "in_ωB97M-V": {"set_by": "the saddle", "ΔH_kJ_per_mol": 330, "log10_of_the_prefactor_of_exp(−ΔH/RT)_per_s": 11.7}}, "300 °C": {"log10_of_the_rate_per_s": {"ωB97M-V": -18.2, "PBE0-D3(BJ)": -17.3, "r²SCAN-D4": -16.5, "ωB97M(2)": -18.3, "CCSD(T)": -18.3}, "spread_across_methods_in_powers_of_ten": 1.8, "in_ωB97M-V": {"set_by": "the saddle", "ΔH_kJ_per_mol": 329, "log10_of_the_prefactor_of_exp(−ΔH/RT)_per_s": 11.8}}, "400 °C": {"log10_of_the_rate_per_s": {"ωB97M-V": -13.7, "PBE0-D3(BJ)": -12.9, "r²SCAN-D4": -12.2, "ωB97M(2)": -13.8, "CCSD(T)": -13.7}, "spread_across_methods_in_powers_of_ten": 1.6, "in_ωB97M-V": {"set_by": "the saddle", "ΔH_kJ_per_mol": 329, "log10_of_the_prefactor_of_exp(−ΔH/RT)_per_s": 11.8}}}, "species": [{"species": "Si(NHMe)(NMe2)3", "name": "tris(dimethylamino)(methylamino)silane", "formula": "C7H22N4Si", "spin": "singlet", "starts_relaxed": {"by the learned potential": 32, "by DFT, until clearly higher": 2}, "in_PBE0-D3(BJ)": {"bonds_to_the_centre": [{"ligand": "NHMe", "count": 1, "distances_Å": {"Si–N": 1.715}, "bond_order": 0.83, "relaxed_force_constant_N_per_m": 422, "ligand's_intrinsic_charge_e": -0.38}, {"ligand": "NMe2", "count": 3, "distances_Å": {"Si–N": 1.718}, "bond_order": 0.81, "relaxed_force_constant_N_per_m": 418, "ligand's_intrinsic_charge_e": -0.37}], "angles_degrees": {"N–Si–N": [105, 110, 111, 113]}, "centre's_charge_e": {"intrinsic": 1.5, "Bader": 3.16}, "dipole_moment_D": 0.45, "highest_filled_level_eV": -5.87, "orbital_gap_eV": 5.62, "zero_point_energy_kJ_per_mol": 798.2, "entropy_at_298_K_J_per_mol_K": 554, "strongest_harmonic_infrared_bands_[cm⁻¹,km/mol]": [[1024, 404], [1331, 211], [2968, 471], [2976, 178], [3008, 307]], "atoms_Å": "Si 0.000 0.000 0.000; C -0.947 -0.014 2.673; N -0.588 -0.695 1.453; H -1.015 1.058 2.481; H -1.922 -0.338 3.052; H -0.216 -0.156 3.479; H -0.537 -1.696 1.542; C -0.511 2.553 -0.949; N -0.988 1.380 -0.266; C -2.414 1.384 -0.064; H -0.916 2.637 -1.968; H -0.798 3.465 -0.409; H 0.577 2.537 -1.020; H -2.967 1.448 -1.012; H -2.727 0.473 0.447; H -2.725 2.242 0.548; C 2.505 0.619 -1.056; N 1.663 0.429 0.095; C 2.253 0.916 1.314; H 3.455 0.078 -0.944; H 2.757 1.678 -1.219; H 2.008 0.249 -1.953; H 1.612 0.692 2.167; H 2.422 2.003 1.293; H 3.225 0.440 1.496; C 0.769 -2.297 -1.328; N -0.087 -1.140 -1.285; C -1.236 -1.250 -2.144; H 1.142 -2.475 -2.346; H 0.250 -3.214 -1.010; H 1.632 -2.153 -0.676; H -1.820 -0.330 -2.118; H -0.930 -1.422 -3.184; H -1.900 -2.080 -1.859"}}, {"species": "SiH(NMe2)3", "name": "tris(dimethylamino)silane (3DMAS)", "formula": "C6H19N3Si", "spin": "singlet", "starts_relaxed": {"by the learned potential": 32, "by DFT, until clearly higher": 3}, "in_PBE0-D3(BJ)": {"bonds_to_the_centre": [{"ligand": "H", "count": 1, "distances_Å": {"Si–H": 1.49}, "bond_order": 0.85, "relaxed_force_constant_N_per_m": 272, "ligand's_intrinsic_charge_e": -0.19}, {"ligand": "NMe2", "count": 3, "distances_Å": {"Si–N": 1.72}, "bond_order": 0.83, "relaxed_force_constant_N_per_m": 409, "ligand's_intrinsic_charge_e": -0.37}], "angles_degrees": {"H–Si–N": [104, 118], "N–Si–N": [106, 120]}, "centre's_charge_e": {"intrinsic": 1.27, "Bader": 3.05}, "dipole_moment_D": 0.65, "highest_filled_level_eV": -5.84, "orbital_gap_eV": 5.58, "zero_point_energy_kJ_per_mol": 676.4, "entropy_at_298_K_J_per_mol_K": 493, "strongest_harmonic_infrared_bands_[cm⁻¹,km/mol]": [[1024, 388], [1248, 169], [1331, 208], [2979, 543], [3016, 316]], "atoms_Å": "Si 0.000 0.000 0.000; H -1.024 0.821 -0.705; C -0.105 -2.627 0.868; N -0.744 -1.541 0.170; C -1.816 -1.969 -0.690; H -0.821 -3.164 1.503; H 0.692 -2.250 1.511; H 0.335 -3.361 0.178; H -1.476 -2.673 -1.464; H -2.604 -2.472 -0.115; H -2.267 -1.111 -1.192; C 1.424 1.523 1.830; N 0.462 0.478 1.583; C -0.320 0.158 2.751; H 0.942 2.440 2.196; H 2.155 1.215 2.589; H 1.965 1.768 0.916; H -1.063 -0.602 2.516; H -0.846 1.041 3.141; H 0.318 -0.223 3.560; C 1.340 0.556 -2.359; N 1.406 0.160 -0.977; C 2.662 -0.445 -0.613; H 2.116 1.296 -2.594; H 1.482 -0.294 -3.043; H 0.372 1.007 -2.580; H 2.868 -1.353 -1.198; H 3.498 0.248 -0.779; H 2.662 -0.717 0.443"}}, {"species": "HN=CH2", "name": "methanimine", "formula": "CH3N", "smiles": "C=N", "spin": "singlet"}], "run_times": ["search over shapes, conformers and spins, with the learned potential OrbMol-v2, 3 runs (5 to 34 atoms): 16 to 144 s each on 4 vCPUs (AMD EPYC).", "PBE0-D3(BJ) relaxations and vibrations, in the DFT code, 2 runs (29 to 34 atoms): 75 to 228 s each on 16 vCPUs (AMD EPYC).", "single points in four functionals, with PBE0's charges and bond orders, in the DFT code, 3 runs (29 to 34 atoms): 69 to 151 s each on 16 vCPUs (AMD EPYC).", "PBE0-D3(BJ) relaxations and vibrations, in the DFT code (5 atoms): 31 s on 4 vCPUs (AMD EPYC).", "single points in four functionals, with PBE0's charges and bond orders, in the DFT code (5 atoms): 21 s on 4 vCPUs (AMD EPYC).", "CCSD(T) in a triple-zeta basis, and MP2 in a quadruple-zeta one, in the DFT code, 3 runs (29 to 34 atoms): 32 to 64 s each on one H200.", "CCSD(T) in a triple-zeta basis, and MP2 in a quadruple-zeta one, in the DFT code (5 atoms): 10 s on 4 vCPUs (AMD EPYC).", "search for the saddle point, with the learned potential OrbMol-v2 (34 atoms): 1,565 s on 4 vCPUs (AMD EPYC).", "PBE0-D3(BJ) saddle search and vibrations, in the DFT code (34 atoms): 200 s on 16 vCPUs (AMD EPYC)."]}